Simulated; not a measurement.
{"material": "amorphous Zn₄₈Mg₃₀In₁₂Ga₁₀ oxide", "nominal_atomic_percent": {"Ga": 4.74, "In": 5.69, "Mg": 14.22, "O": 52.61, "Zn": 22.75}, "how_its_cells_were_made": "The learned potential PET-MAD-S 1.6 cooled 6 melts of about 98 atoms (starting temperature 2500 to 2900 K) at 54 to 520 K/ps, with its pressure corrected to DFT's, to 45% of their starting temperature, and then to 300 K in a few ps. VASP, in r²SCAN+rVV10 without spin, then relaxed each glass's atoms and volume at 0 K. Springs kept the hot anions from pairing. So fast a quench leaves more disorder than a real glass has, and the composition may really crystallise or unmix.", "cell": "Number 3 of 6. One cell's values scatter about the glass's.", "atoms_in_the_cell": {"Ga": 5, "In": 5, "Mg": 14, "O": 51, "Zn": 22}, "structure": {"method": "A learned potential's quench, last relaxed in r²SCAN+rVV10 by our DFT code.", "cubic_cell_side_angstrom": 10.549, "positions_angstrom": {"Ga": [[2.75, 6.25, 7.29], [2.34, 9.38, 7.07], [4.0, 7.95, 2.64], [0.74, 3.71, 8.66], [8.12, 2.96, 5.21]], "In": [[10.19, 9.88, 8.85], [5.58, 8.47, 7.47], [1.52, 5.61, 1.05], [9.96, 7.9, 5.84], [5.84, 1.42, 10.1]], "Mg": [[4.85, 6.85, 10.06], [8.57, 0.2, 1.35], [1.22, 7.88, 3.43], [6.98, 8.43, 4.68], [0.31, 6.64, 8.68], [5.32, 6.15, 4.96], [3.5, 0.26, 1.88], [7.68, 5.67, 7.26], [0.43, 8.32, 0.6], [8.08, 3.04, 2.18], [1.84, 0.03, 4.16], [6.85, 6.15, 2.34], [0.23, 2.69, 3.58], [5.17, 3.04, 4.11]], "O": [[6.65, 0.23, 1.07], [8.58, 7.27, 4.25], [9.92, 2.75, 7.93], [3.96, 0.72, 0.02], [1.83, 1.25, 2.4], [2.94, 6.42, 2.66], [9.11, 9.41, 7.12], [7.17, 3.93, 6.44], [4.38, 8.34, 0.84], [1.19, 1.78, 5.1], [3.16, 4.2, 0.84], [10.06, 9.58, 1.78], [7.6, 7.7, 1.26], [2.23, 2.76, 8.99], [1.43, 9.98, 10.34], [4.62, 1.01, 3.38], [3.9, 5.86, 8.66], [6.27, 8.12, 9.37], [9.52, 6.3, 7.11], [8.45, 4.95, 2.02], [7.56, 2.86, 0.24], [5.7, 4.88, 3.52], [5.65, 5.66, 0.78], [0.71, 6.34, 4.68], [1.37, 4.94, 7.39], [5.28, 3.22, 9.14], [1.24, 0.2, 7.74], [2.67, 9.2, 2.85], [7.04, 2.45, 3.76], [9.61, 3.92, 4.68], [6.2, 9.82, 6.0], [3.56, 6.16, 5.69], [9.54, 0.75, 10.22], [4.67, 2.24, 5.97], [7.76, 9.85, 3.48], [7.81, 5.49, 9.26], [9.78, 8.0, 9.63], [6.47, 7.01, 6.32], [8.87, 1.3, 5.65], [7.02, 1.26, 8.3], [0.17, 4.92, 9.95], [0.29, 9.37, 4.55], [3.75, 9.06, 8.26], [3.21, 3.63, 3.95], [5.54, 7.63, 3.55], [0.15, 6.98, 2.01], [1.81, 7.17, 10.21], [0.81, 4.19, 2.47], [1.47, 7.74, 7.27], [9.46, 1.61, 2.55], [3.07, 10.0, 5.56]], "Zn": [[2.85, 2.5, 5.53], [4.73, 0.34, 5.3], [2.96, 8.77, 10.06], [8.0, 7.36, 9.89], [0.48, 0.64, 1.18], [8.95, 8.19, 2.57], [9.41, 0.13, 4.05], [6.45, 0.6, 3.13], [3.57, 4.08, 9.45], [10.49, 5.01, 6.02], [8.6, 2.16, 9.23], [2.4, 5.37, 4.31], [9.87, 5.56, 3.28], [4.38, 5.02, 2.12], [6.23, 8.95, 0.72], [2.4, 0.93, 9.42], [7.73, 0.18, 6.82], [6.45, 4.4, 10.15], [2.44, 3.04, 2.2], [5.92, 2.77, 7.36], [0.07, 1.44, 6.63], [8.99, 4.92, 0.2]]}}, "density": {"method": "The volume that VASP's r²SCAN+rVV10 gave after the learned potential's quench.", "known_error": "It was 4% from the measured density (root mean square) in 45 oxide glasses and dense films.", "g_per_cm3": 4.97}, "thermal_conductivity": {"method": "Calculated by the harmonic theory of Allen and Feldman, in r²SCAN+rVV10 without spin, by our plane-wave PAW DFT code. That relaxed the cell's atoms again at its volume, to 0.003 eV/Å, and found its force constants by perturbation theory, at 500 eV and Γ. They were interpolated to 4×4×4 wavevectors, with the long-ranged forces of the Born charges. A mode's diffusivity sums its couplings to the others by the heat flux, and we gave that sum's delta function a Gaussian's standard deviation of 1.1 meV, which is four spacings of the lower half of the modes. The modes have Bose–Einstein statistics, and the structure is frozen at every temperature. Anharmonicity, the long free paths of sound waves, any electrons' heat and a film's interfaces are left out.", "known_error": "It usually reads low, and it failed its check on films. For about 55 bulk oxide glasses at room temperature, it gave a median 0.8 of the measured value, and 0.65 to 1.1 for eight in ten. About a quarter of those were measured as diffusivities, which we multiplied by our own heat capacities. For 19 oxide and nitride films the median was 0.8 too, but that range was 0.5 to 1.6, and it predicted the changes between one laboratory's films no better than assuming none. In–Zn and In–Ga–Zn oxides read 0.45 to 0.75, and no oxide of Hf or Zr could be checked. Other temperatures are nearly unchecked, and the cold values can be much lower still, as Si₃N₄'s was at 100 K.", "at_300_k_w_per_m_k": 0.824, "along_x_y_and_z_at_300_k_w_per_m_k": [0.87, 0.797, 0.806], "by_temperature_w_per_m_k": {"100 K": 0.453, "150 K": 0.603, "200 K": 0.706, "250 K": 0.776, "300 K": 0.824, "400 K": 0.883, "500 K": 0.914, "600 K": 0.932}}, "dielectric_response": {"method": "Perturbation theory in r²SCAN+rVV10 by our DFT code, on a shifted 2×2×2 mesh, with the ions' part from the harmonic modes at Γ. One soft mode can dominate that part in a cell.", "known_error": "These weren't themselves checked against measurements. In 356 oxide cells both constants were a median 2% above those of a method in VASP, whose static constant erred by about 25% against measured oxides. That one was 1.6 to 1.8 times too high for five of nine films with much La or Zr, and only 0.4 to 0.6 of the four highest measured constants, those of Nb₂O₅, SrTa₂O₆, LaLuO₃ and a bismuth borate.", "electronic_dielectric_constant": 3.78, "static_dielectric_constant": 11.7, "mean_born_charges_e": {"Ga": 2.73, "In": 3.06, "Mg": 2.01, "O": -2.0, "Zn": 2.04}}, "notes_on_the_results": {"remarks": ["1 of the 6 melts showed Bragg peaks at first, and ended amorphous only when cooled again, faster."]}, "run_times": ["r²SCAN+rVV10 relaxation, perturbation theory with a field and Allen–Feldman sums in our DFT code (97 atoms): 598 s on 16 vCPUs (AMD EPYC)."]}